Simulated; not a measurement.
{"formula": "MgCd2S3", "space_group": "Imm2", "property": "point defect", "of": {"defect": "Al on Mg's site"}, "method": {"name": "HSE06 supercell at one k-point, with the atoms held where r²SCAN left them after a search in PBEsol, and corrected for its size", "program": "VASP 6.6.1, with our DFT code for the band gap and the permittivities, and pydefect 0.10.1 for the correction", "known_error": "Twenty donors' levels were 0.13 eV from measured ones on average, but the eight deeper than 0.1 eV were 0.3 off and the worst 1.2."}, "notes": ["Charges from +1 to −1 were calculated, in a supercell of 48 atoms whose images lie 10.1 Å apart. There, at one mean-value k-point, away from Γ, VASP relaxed ten defect structures with PBEsol, and then, with r²SCAN, the best at each charge that the defect held. A relaxation stops, often at its first step in the second functional, once it is predicted to gain under 4 meV more in the first or 8 meV in the second, and that gain is counted. One that runs out of steps may have up to 50 meV left. The size correction (after Kumagai and Oba) uses a static permittivity of 7.9 to 8.0 by axis.", "Only the nearest neighbours are listed, so longer bonds may be left out.", "The remaining notes are on the crystal's structure and ground state.", "The gap in r²SCAN is typically 20 to 30% too narrow, by our tests."], "caution": "Some of these results are doubtful; see the notes after them.", "values": {"host_band_gap_eV": 2.78, "stable_charges": [1, 0], "transition_levels": [{"charges": "+1/0", "above_valence_band_eV": 2.73, "below_conduction_band_eV": 0.05, "kind": "shallow donor"}]}, "structure": {"cell": {"a": 4.107, "b": 12.308, "c": 5.796}, "sites": [["Mg", "2a", 0, 0, 0], ["Cd", "4d", 0, 0.3347, 0.0031], ["S", "2b", 0, 0.5, 0.2676], ["S", "4d", 0, 0.162, 0.2444]], "relaxed_in": "r²SCAN", "starting_structure": "a calculated one from the Alexandria database"}, "ground_state": {"method": "r²SCAN", "program": "our DFT code", "energy_above_hull_meV_per_atom": 12, "magnetic_order": "none"}, "notes_on_the_results": {"notes": ["VASP then ran HSE06 on two of the defect's structures and on the perfect cell, with the atoms held. Those are the states that were stable in r²SCAN or might become so, and the hybrid hasn't tested any other charge. The valence-band top is the perfect cell's highest level, moved by r²SCAN's step from its k-point to the true top, and the gap of 2.8 eV is HSE06's by our DFT code.", "As the Fermi level rises through the gap, the defect's charge goes from +1 to 0. (+1/0) is shallow: no deeper state of its electron was found, and a hydrogen-like model with a calculated band mass of 0.22 free-electron masses binds it by roughly 0.047 eV. No negative state was found to be stable in the gap.", "Counting from the valence-band top, the study from r²SCAN's energies, in the same gap, has (+1/0) shallow, about 0.047 eV from the conduction-band bottom by a hydrogen-like model.", "At a charge of +1, it has 4 S at 2.29 Å, where Mg had 4 S at 2.45 Å.", "In HSE06 some of the charge is in a band at a charge of 0, so that state is left out.", "At a charge of −1 the extra electrons spread widely from each of the search's usual starting structures that settled in PBEsol, whose conduction band lies too low. So three distorted starting structures were relaxed again at a k-point where that band lies 0.78 eV higher. The lowest structure that kept those electrons localised was relaxed in r²SCAN at the usual k-point, and kept them there too.", "These further numbers aren't settled. A state at a charge of 0 isn't counted, since some of the charge is in a band. If it is counted, then by HSE06's own states, at +1 and 0, (+1/0) lies 0.45 eV inside the conduction band. The energy of so spread an electron depends on the cell. At its one k-point, the perfect crystal's lowest empty level lies 0.86 eV above the conduction-band bottom, and the electron gains up to 0.11 eV by exchange with itself.", "A shallow level's depth isn't the hybrid's own, since the model takes its mass and permittivity from the study in r²SCAN. HSE06 often makes so wide a gap too narrow, by a few tenths of an eV or, in the widest, by over 2 eV, so levels may lie further from one edge or both than is given, and one just inside the true gap may be missed.", "Another form of this crystal is 5 meV per atom lower, so this one may be unstable to a distortion that this supercell can't hold."]}, "run_times": {"this_property": ["Our DFT code, r²SCAN single point (6 atoms, 64 k-points): 7 s on 4 vCPUs (AMD EPYC).", "Our DFT code, HSE06 single point (6 atoms, 72 k-points): 27 s on 16 vCPUs (AMD EPYC).", "Our DFT code, r²SCAN single point with band energies (6 atoms, 135 k-points, bands at 4 k-points): 7 s on 4 vCPUs (AMD EPYC).", "Our DFT code, r²SCAN DFPT Γ-point phonons, permittivity and Born charges with their ground state (6 atoms, 120 k-points, further k-points of its own for the field's response): 30 s on 16 vCPUs (AMD EPYC).", "pydefect, finite-size charge corrections, 11 runs: 2 s each on 4 vCPUs, summing to 22 s.", "Its runs, timed or not, include those on the perfect crystal, and the semilocal search for the defect's structures."]}}